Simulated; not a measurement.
{"formula": "Na4In3AlS8", "space_group": "R-3m", "property": "Bader charges", "method": {"name": "r²SCAN, with Bader's analysis of the density", "program": "our DFT code", "known_error": "In our tests on over 100 crystals, our DFT code's and VASP's mean charges of an element differed by 0.01 e in the median, and by about 0.3 e at most, in perchlorates, where our DFT code's match a calculation with all the electrons."}, "notes": ["Sites are numbered by element in the order of the structure's list, and are given only where an element's atoms differ by 0.05 e or more.", "A Bader charge is not an oxidation state: in a salt it's usually smaller, and in an alloy it also counts how the atoms share the space.", "Our own script averages the atoms' charges, and gives any maximum of the density on a bond between two like atoms of a non-metal or metalloid to those atoms.", "The remaining notes are on the crystal's structure and ground state.", "The gap in r²SCAN is typically 20 to 30% too narrow, by our tests."], "values": {"mean_charges_e": {"Na": 0.86, "In": 1.46, "Al": 2.33, "S": -1.27}, "charges_of_unlike_sites_e": {"S1": -1.16, "S2": -1.31}, "mean_basin_volumes_Å3": {"Na": 9.2, "In": 14.8, "Al": 5.2, "S": 29.7}}, "structure": {"cell": {"a": 7.523, "c": 19.838}, "sites": [["Na", "3a", 0, 0, 0], ["Na", "9e", 0.5, 0, 0], ["In", "9d", 0.5, 0, 0.5], ["Al", "3b", 0, 0, 0.5], ["S", "6c", 0, 0, 0.2403], ["S", "18h", 0.1583, 0.8417, 0.5711]], "relaxed_in": "r²SCAN", "starting_structure": "a calculated one from the Alexandria database"}, "ground_state": {"method": "r²SCAN", "program": "our DFT code", "energy_above_hull_meV_per_atom": 26, "magnetic_order": "none"}, "run_times": {"this_property": ["Our DFT code, r²SCAN single point with Bader charges (16 atoms, 5×5×5 k-mesh): 32 s on 4 vCPUs (Intel Xeon)."]}}